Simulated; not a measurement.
{"formula": "NiMnV2O7", "space_group": "C2", "property": "effective masses", "method": {"name": "r²SCAN+U without spin–orbit coupling or phonons, as the bare bands' conductivity masses, averaged over each edge's carriers at 300 K", "program": "The DFT code and BoltzTraP2 26.3.1"}, "notes": ["A carrier's mass is the harmonic mean over directions.", "The distance to the next band is the least at one k-point, among the states within 0.1 eV of the edge.", "The moments are held in their order, which a real crystal may have lost at 300 K. Another order, even of nearly the same energy, can halve or double a heavy mass.", "These masses can depend strongly on the U, and with the same U two codes differed by a quarter in one of our tests. Real carriers in such a crystal may hop as small polarons, which are left out.", "The remaining notes are on the crystal's structure and ground state.", "In our tests on oxides, the gap in r²SCAN with a U missed measured ones by 0.5 eV on average, and was about as often too wide as too narrow.", "r²SCAN+U can choose the wrong magnetic order, or give one to a crystal that really has none."], "caution": "Some of these results are doubtful; see the notes after them.", "values": {"electron_mass_mₑ": 4.2, "electron_masses_by_direction_mₑ": {"at 16° from c": 2.7, "at 16° from the normal to the bc plane": 4.8, "along b": 7.3}, "electron_density_of_states_mass_mₑ": 5.5, "effective_density_of_conduction_states_at_300_K_per_cm3": 3.2e+20, "distance_to_the_next_conduction_band_of_its_spin_eV": 0.04, "hole_mass_mₑ": 12, "hole_masses_by_direction_mₑ": {"along b": 7.2, "at 6° from the normal to the bc plane": 10, "at 6° from c": 50}, "hole_density_of_states_mass_mₑ": 11, "effective_density_of_valence_states_at_300_K_per_cm3": 9.2e+20, "distance_to_the_next_valence_band_of_its_spin_eV": 0.56}, "structure": {"cell": {"a": 6.437, "b": 8.61, "c": 4.966, "beta": 102.45}, "sites": [["Ni", "2a", 0, 0, 0], ["Mn", "2a", 0, 0.371, 0], ["V", "4c", 0.2407, 0.6738, 0.399], ["O", "2b", 0, 0.6416, 0.5], ["O", "4c", 0.0843, 0.1835, 0.2786], ["O", "4c", 0.2084, 0.8427, 0.2259], ["O", "4c", 0.2543, 0.0146, 0.8092]], "relaxed_in": "r²SCAN+U (U = 2.4 eV on Ni, 1.7 eV on Mn and 1 eV on V)", "starting_structure": "a calculated one from the Open Quantum Materials Database"}, "ground_state": {"method": "r²SCAN+U", "program": "dft", "energy_above_hull_meV_per_atom": 24, "magnetic_order": "antiferromagnetic"}, "notes_on_the_results": {"notes": ["The magnetic cell is twice as large as the crystal's primitive cell. That folds the bands, so the next band can be the same one, brought from another wavevector."], "on_the_method": {"known_error": "We have no test on magnets or on bands as narrow as its electrons' and holes', whose masses depend strongly on the functional and the U, and whose real carriers often hop as small polarons."}}, "run_times": {"this_property": ["r²SCAN+U single point with band energies, 6 runs (22 atoms, 135 k-points, spin-polarised): from 33 s (bands at 1 k-point) to 2.6 min (bands at 320 k-points) on 16 vCPUs (AMD EPYC), summing to 9.1 min.", "BoltzTraP2, band interpolation and Boltzmann transport (22 atoms, 10 bands, 360 irreducible k-points): 8 s on 4 vCPUs (AMD EPYC).", "Together these used 2.4 vCPU-hours."]}}